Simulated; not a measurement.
{"formula": "C4H4CuIN2S", "space_group": "P-1", "property": "effective masses", "method": {"name": "r²SCAN+rVV10 without spin–orbit coupling or phonons, as the bare bands' conductivity masses, averaged over each edge's carriers at 300 K", "program": "The DFT code and BoltzTraP2 26.3.1"}, "notes": ["A carrier's mass is the harmonic mean over directions.", "The distance to the next band is the least at one k-point, among the states within 0.1 eV of the edge.", "A density-of-states mass gives the effective density of states at 300 K, and can lie under the conductivity mass where a band isn't parabolic.", "Spin–orbit coupling on its heavy atoms can change the masses markedly.", "Coordinates of k are in the reciprocal axes of the conventional cell.", "The remaining notes are on the crystal's structure and ground state.", "r²SCAN binds monovalent Cu in halides too weakly against divalent Cu and the metal, by 0.3 to 0.5 eV for each Cu atom in our tests against measurement. So it makes the real CuCl, CuBr and CuI unstable, and halides with less Cu too stable.", "r²SCAN+rVV10 puts Cu's and Ag's filled d levels too high, so such a compound's gap is typically 0.6 to 1.1 eV too narrow, and can close."], "caution": "Some of these results are doubtful; see the notes after them.", "values": {"electron_mass_mₑ": 5.8, "electron_masses_by_direction_mₑ": {"at 3° from a": 2.4, "at 20° from the normal to the ac plane": 13, "at 7° from the normal to the ab plane": 44}, "electron_density_of_states_mass_mₑ": 5.1, "effective_density_of_conduction_states_at_300_K_per_cm3": 2.9e+20, "conduction_bottom_at": "zone-boundary point k = (0, 0.5, 0)", "distance_to_the_next_conduction_band_eV": 0.08, "hole_mass_mₑ": 10, "hole_masses_by_direction_mₑ": {"at 7° from a": 5.9, "at 16° from [01−1]": 10, "at 21° from [1−1−1]": 28}, "hole_density_of_states_mass_mₑ": 7.7, "effective_density_of_valence_states_at_300_K_per_cm3": 5.3e+20, "valence_top_at": "zone-boundary point k = (0, 0, 0.5)", "distance_to_the_next_valence_band_eV": 0.0}, "structure": {"cell": {"a": 7.134, "b": 7.879, "c": 13.991, "alpha": 75.2, "beta": 81.59, "gamma": 64.33}, "sites": [["Cu", "2i", 0.1519, 0.1822, 0.2514], ["Cu", "2i", 0.1631, 0.5201, 0.7098], ["C", "2i", 0.0476, 0.2295, 0.4752], ["C", "2i", 0.0774, 0.7257, 0.3608], ["C", "2i", 0.1941, 0.0666, 0.0655], ["C", "2i", 0.2448, 0.5596, 0.3978], ["C", "2i", 0.2563, 0.5063, 0.5001], ["C", "2i", 0.2657, 0.9561, 0.9937], ["C", "2i", 0.4337, 0.7822, 0.0161], ["C", "2i", 0.4551, 0.845, 0.1716], ["N", "2i", 0.0619, 0.1767, 0.5761], ["N", "2i", 0.117, 0.6058, 0.5628], ["N", "2i", 0.2819, 0.0139, 0.1523], ["N", "2i", 0.4764, 0.2674, 0.8973], ["H", "2i", 0.0477, 0.7855, 0.2829], ["H", "2i", 0.0602, 0.2046, 0.0529], ["H", "2i", 0.1806, 0.0488, 0.6054], ["H", "2i", 0.1922, 1.0044, 0.9236], ["H", "2i", 0.3593, 0.4736, 0.3498], ["H", "2i", 0.3841, 0.3755, 0.5341], ["H", "2i", 0.3515, 0.397, 0.8788], ["H", "2i", 0.5041, 0.6822, 0.9671], ["S", "2i", 0.2363, 0.0862, 0.407], ["S", "2i", 0.4172, 0.2212, 0.7241], ["I", "2i", 0.1163, 0.5256, 0.1421], ["I", "2i", 0.2659, 0.7653, 0.7631]], "relaxed_in": "r²SCAN+rVV10", "starting_structure": "a measured one from the Crystallography Open Database"}, "ground_state": {"method": "r²SCAN+rVV10", "program": "dft", "energy_above_hull_meV_per_atom": 225, "magnetic_order": "none"}, "notes_on_the_results": {"notes": ["The gap of these bands, 0.88 eV, is well under HSE06's with spin–orbit coupling, 1.88, so their edges may be other states than the real ones, or have other shapes."], "on_the_method": {"known_error": "We have no test on bands as narrow as its electrons' and holes', whose masses depend strongly on the functional, and whose real carriers often hop as small polarons."}}, "run_times": {"this_property": ["r²SCAN+rVV10 single point with band energies, 4 runs (52 atoms, 40 k-points): from 29 s (bands at 46 k-points) to 82 s (bands at 320 k-points) on 16 vCPUs (AMD EPYC), summing to 4.4 min.", "BoltzTraP2, band interpolation and Boltzmann transport (52 atoms, 8 bands, 301 irreducible k-points): 4 s on 4 vCPUs (AMD EPYC).", "Together these used 70 vCPU-minutes."]}}